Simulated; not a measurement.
{"formula": "HfNi4P2", "space_group": "P4_2/mnm", "property": "dilute substitutional solute", "of": {"solute": "Cu"}, "method": {"name": "r²SCAN supercell, relaxed in a fixed cell and corrected for its strain", "program": "dft", "known_error": "In pure non-magnetic metals, plain r²SCAN missed 22 measured heats of solution by 0.13 eV on average and up to 0.5, 32 changes of volume by 0.6 Å³ and up to 3.8, with transition metals' the worst, and 18 bindings with a vacancy by 0.07 eV and up to 0.2, and all three heats at saturation were 0.3 to 0.7 eV too high; no compound was checked."}, "notes": ["One atom of Cu took the place of one of Ni or Hf or P in a supercell of 56 atoms that repeats every 9.7 Å, and the atoms were relaxed in the fixed cell. Each of three unlike sites was calculated.", "The values leave out spin–orbit coupling."], "caution": "Some of these results are doubtful; see the notes after them.", "structure": {"cell": {"a": 6.874, "c": 3.53}, "sites": [["Hf", "2a", 0, 0, 0], ["Ni", "8i", 0.1672, 0.5833, 0], ["P", "4f", 0.2805, 0.2805, 0]], "relaxed_in": "r²SCAN", "starting_structure": "a calculated one from the Materials Project"}, "values": {"replaces": "Ni", "heat_of_solution_from_its_element_eV": 0.25, "chemical_potential_of_the_replaced_atom_for_that_heat_from_its_element_eV": -0.34, "heat_of_solution_at_saturation_eV": 0.25, "change_of_volume_Å3_per_solute_atom": 1.7}, "ground_state": {"method": "r²SCAN", "program": "dft", "energy_above_hull_meV_per_atom": 0, "magnetic_order": "none"}, "notes_on_the_results": {"notes": ["Its heat of solution on Ni is 0.25 eV, counted from fcc Cu (space group Fm-3m). That is for the growth of the host that favours the solute most, with a chemical potential, counted from the element at 0 K, of −0.34 eV for Ni, in equilibrium with solid Hf₂Ni₁₂P₇ (structure by analogy) and solid Hf₂Ni₃P₃ from the Materials Project. The heat would be 0.92 eV on Hf and 1.06 eV on P, in the growth that favours each. So those differences needn't be site preferences. The Cu prefers the site of Ni to that of Hf by 0.87 eV where the host is grown poorest in Ni, the site of Ni to that of Hf by 0.52 eV where it is poorest in Hf, and the site of Ni to that of P by 0.46 eV where it is poorest in P. None of the compounds of Cu that were calculated would form first in that growth, so the heat at saturation is the same. The higher the heat at saturation, the less dissolves.", "With the Cu on Ni, relaxing moves the nearest atoms: 3 P by 0.05 Å outwards; 6 Ni by under 0.01 Å on average. The Cu ends 0.07 Å off the site, and as nearest neighbours has 3 P at 2.28 to 2.33 Å and 6 Ni at 2.44 to 2.53 Å. By the cell's stress and the host's bulk modulus, each atom of Cu would swell the crystal by 1.7 Å³, or 14% of a mean atom's volume. The Cu has next to no moment.", "On Hf the Cu would change the volume by −1.0 Å³, ends 0.57 Å off the site, and has 4 P at 2.49 to 2.73 Å, 4 Ni at 2.62 Å and 1 Hf at 2.95 Å. On P it would change the volume by +2.5 Å³, and has 6 Ni at 2.31 to 2.35 Å and 3 Hf at 2.72 Å.", "No site between the atoms was calculated. Each cell was relaxed again after the Cu had been pushed 0.3 Å off its place, so that no symmetry could hold it. That lowered the cell's energy by 0.05 eV for the lone Cu on Hf, and the results above are for that form. A lower form may still have been missed. Zero-point motion and the entropy of vibrations are left out."]}, "run_times": {"this_property": ["Choice of a supercell: 2 s on 16 vCPUs (AMD EPYC).", "r²SCAN single point, 10 runs: from 13 s (14 atoms, 800 k-points) to 5.0 min (56 atoms, 200 k-points) on 16 vCPUs (AMD EPYC), summing to 16 min.", "r²SCAN single point (14 atoms, 800 k-points): 31 s on 4 vCPUs (AMD EPYC).", "r²SCAN relaxation in a fixed cell, 10 runs (56 atoms, 3×3×3 k-mesh): from 22 s (4 steps) to 2.0 min (7 steps) on 16 vCPUs (AMD EPYC), summing to 9.8 min.", "Together these used 7.0 vCPU-hours.", "Its runs, timed or not, include those on the perfect crystal, but not any shared ones behind its elements' energies and its competing phases."]}}